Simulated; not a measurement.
{"formula": "Li2MoO4", "space_group": "R-3", "property": "surface energy and band edges", "of": {"face": "(1 0 -1 1)", "terminations": ["O, with Li at 0.92 Å, Mo at 1.69 Å, O at 1.83 Å, Li (out of LiO) at 2.03 Å and 2 O at 2.32 Å beneath it as cut", "O (out of LiO), with Li at 0.58 Å, Li at 1.29 Å, O at 1.54 Å, Mo at 1.69 Å, O at 1.79 Å, O at 1.89 Å and O at 2.16 Å beneath it as cut"]}, "method": {"name": "r²SCAN on a slab, with HSE06 for the band edges that are marked so", "program": "dft", "known_error": "In our tests on ten faces, ionisation energies were on average 0.4 eV off in HSE06 and 0.8 in r²SCAN, and up to 1.1 and 1.7 too low (MgO), and seven faces' affinities 0.3 and 0.4 eV off on average, and up to 0.9 and 1.2; the surface energy is untested."}, "notes": ["The band edges are the crystal's own, and leave out the face's states in the gap, which either side may hold.", "The cut isn't flat, but goes round some atoms.", "The cut breaks 13.4 Li–O (1.93 to 1.98 Å) bonds per nm², for the two new faces together.", "The slab's two sides differ, so its energy and stress are their means, and any pair of numbers is in the order of the terminations.", "The slab is bare and stoichiometric. A learned potential (PET-OMat) chose its cut and starting positions, from which r²SCAN relaxed it, with its middle held. A reconstruction may have been missed.", "The remaining notes are on the crystal's structure and ground state.", "In a wide-gap oxide of Ti, V, Nb, Ta, Mo or W, the gap in r²SCAN is typically 0 to 15% below the measured edge of absorption, by our tests."], "structure": {"cell": {"a": 14.309, "c": 9.535}, "sites": [["Li", "18f", 0.0191, 0.2116, 0.4138], ["Li", "18f", 0.0231, 0.2139, 0.0849], ["Mo", "18f", 0.0194, 0.215, 0.7493], ["O", "18f", 0.0014, 0.3282, 0.7482], ["O", "18f", 0.0876, 0.2138, 0.5952], ["O", "18f", 0.0896, 0.2152, 0.9028], ["O", "18f", 0.0985, 0.2086, 0.2498]], "relaxed_in": "r²SCAN", "starting_structure": "a measured one from the Crystallography Open Database", "slab": {"atoms": 126, "thickness_A": 22.7, "surface_cell": {"a": 8.85, "b": 8.85, "gamma": 107.9}}}, "values": {"mean_surface_energy_J_per_m2": 0.55, "ionisation_energy_eV": [8.36, 7.98], "electron_affinity_eV": [3.52, 3.15], "ionisation_energy_hse06_eV": [9.16, 8.78], "electron_affinity_hse06_eV": [3.21, 2.83], "filled_surface_states_above_valence_top_eV": 0.94, "mean_tensile_surface_stress_averaged_over_directions_N_per_m": -0.3, "outer_atoms_move_out_from_slab_middle_A": [{"O": -0.09}, {"O": -0.01}]}, "ground_state": {"method": "r²SCAN", "program": "dft", "energy_above_hull_meV_per_atom": 0, "magnetic_order": "none"}, "run_times": {"this_property": ["The learned potential PET-OMat, first guess at the structure, which DFT may not use (42 atoms): 9 s on 4 vCPUs (AMD EPYC).", "The learned potential PET-OMat, screening and relaxations of candidate slabs, 4 runs: from 3.7 min (at most 128 atoms, 1 face) to 16 min (at most 200 atoms, 6 faces) on 16 vCPUs, summing to 38 min.", "r²SCAN relaxation in a fixed cell, 6 runs (4 k-points, cell with vacuum): from 22 s (84 atoms, 7 steps) to 2.7 min (210 atoms, 5 steps) on 16 vCPUs, summing to 7.8 min.", "r²SCAN single point, 13 runs: from 15 s (42 atoms, 36 k-points) to 2.5 min (210 atoms, 6 k-points, cell with vacuum) on 16 vCPUs, summing to 11 min.", "r²SCAN single point with band energies, 4 runs: from 4 s (42 atoms, 3×3×3 k-mesh, bands at 1 k-point) to 3.1 min (126 atoms, 9 k-points, bands at 20 k-points, cell with vacuum) on 16 vCPUs, summing to 7.8 min.", "HSE06 single point with band energies (42 atoms, 3×3×3 k-mesh, bands at 2 k-points): 1.9 min on 16 vCPUs (Intel Xeon).", "HSE06 single point, 3 runs (cell with vacuum): from 2.0 min (84 atoms, 4 k-points) to 3.0 min (126 atoms, 2 k-points) on 16 vCPUs (Intel Xeon), summing to 7.1 min.", "Together these used 20 vCPU-hours.", "These runs were for 3 cuts of its faces together."]}}